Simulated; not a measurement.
{"formula": "Sr2CaAl", "space_group": "P4mm", "property": "magnetic moments under pressure", "method": {"name": "r²SCAN, from cells of slightly less and more volume with the shape and atoms relaxed, at 0 K", "program": "dft", "known_error": "In our tests of r²SCAN on three strongly magnetic metals, the net moment's fall with pressure was within 12% of the measured one in two of them, but three times too small in YFe₂, and in 29 crystals whose d ln m/d ln V was 1 or more, another meta-GGA found no magnetic order in half, and typically differed by a factor of two in the rest."}, "caution": "The crystal's structure or ground state is in some doubt; see the notes after the results.", "values": {"log_moment_slope_with_log_volume": -0.17, "hydrostatic_bulk_modulus_GPa": 19.8}, "structure": {"cell": {"a": 3.899, "c": 10.457}, "sites": [["Sr", "1a", 0, 0, 0], ["Sr", "1b", 0.5, 0.5, 0.3343], ["Ca", "1a", 0, 0, 0.639], ["Al", "1b", 0.5, 0.5, 0.8029]], "relaxed_in": "r²SCAN", "starting_structure": "a calculated one from the Alexandria database"}, "ground_state": {"method": "r²SCAN", "program": "dft", "energy_above_hull_meV_per_atom": 60, "magnetic_order": "antiferromagnetic"}, "notes_on_the_results": {"notes": ["With 2% less and more volume (steps of 0.02 in ln V), and the shape and atoms relaxed, in the same magnetic order, the pressure changes by +0.41 and −0.38 GPa, which is a bulk modulus of 19.8 GPa. Each 1% of volume changes a by 0.34% and c by 0.33%.", "The integral of the spin density's size, which is 0.33 μB per atom, changes by +0.34% when squeezed and by −0.36% when stretched, so d ln m/d ln V is −0.17.", "The remaining notes are on the crystal's structure and ground state.", "Only some starts reach its moments, and DFT often gives such a metal moments that the real one lacks, so this one's may not be real."]}, "run_times": {"this_property": ["r²SCAN relaxation in a fixed cell, 5 runs (8 atoms, 324 k-points, spin-polarised): from 14 s (1 step) to 93 s (2 steps) on 16 vCPUs, summing to 3.6 min."]}}